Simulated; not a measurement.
{"formula": "Ba2MgB6O12", "space_group": "R-3", "property": "point defect", "of": {"defect": "Mg on Ba's site"}, "method": {"name": "HSE06 supercell at one k-point, with the atoms held where r²SCAN left them after a search in PBEsol, and corrected for its size", "program": "VASP 6.6.1, with our DFT code for the band gap and the permittivities, and pydefect 0.10.1 for the correction", "known_error": "This sort of defect wasn't checked systematically, but donors' levels deeper than 0.1 eV were 0.3 eV from measured ones on average, and anion vacancies' 0.5 eV; it binds localised holes less deeply than our study in r²SCAN, by up to 2 eV in the widest gaps."}, "notes": ["Charges from +2 to −2 were calculated, in a supercell of 84 atoms whose images lie 9.9 Å apart. There, at one mean-value k-point, away from Γ, VASP relaxed 18 defect structures with PBEsol, and then, with r²SCAN, the best at each charge that the defect held. A relaxation stops, often at its first step in the second functional, once it is predicted to gain under 4 meV more in the first or 8 meV in the second, and that gain is counted. One that runs out of steps may have up to 50 meV left. The size correction (after Kumagai and Oba) uses a static permittivity of 6.5 to 7.8 by axis.", "An electron that might trap itself beside it wasn't sought.", "The remaining notes are on the crystal's structure and ground state.", "The gap in r²SCAN is typically 20 to 30% too narrow, by our tests."], "caution": "Some of these results are doubtful; see the notes after them.", "structure": {"cell": {"a": 7.079, "c": 16.611}, "sites": [["Ba", "6c", 0, 0, 0.2114], ["Mg", "3a", 0, 0, 0], ["B", "18f", 0.0563, 0.2245, 0.5885], ["O", "18f", 0.005, 0.7674, 0.0794], ["O", "18f", 0.0534, 0.2153, 0.4113]], "relaxed_in": "r²SCAN", "starting_structure": "a measured one from the Crystallography Open Database"}, "values": {"stable_charges": null, "transition_levels": null}, "ground_state": {"method": "r²SCAN", "program": "our DFT code", "energy_above_hull_meV_per_atom": 0, "magnetic_order": "none"}, "notes_on_the_results": {"notes": ["VASP then ran HSE06 on four of the defect's structures and on the perfect cell, with the atoms held. Those are the states that were stable in r²SCAN or might become so, and the hybrid hasn't tested any other charge. The valence-band top is the perfect cell's highest level, moved by r²SCAN's step from its k-point to the true top, and the gap of 7.2 eV is HSE06's by our DFT code.", "Its levels in HSE06 aren't settled, since the study in r²SCAN, with self-interaction taken out, traps a hole on it, and the hybrid binds it less than that study does, and by under 0.6 eV if at all, on a structure from that study.", "Counting from the valence-band top, the study from r²SCAN's energies, in the same gap, has (+1/0) at 1.53 eV; (0/−1) at 6.39 eV; (−1/−2) at 6.85 eV. That study's energy at a charge of +1 isn't plain r²SCAN's, whose self-interaction tends to spread a carrier. The trapped hole's energy is taken from its orbital, as calculated in the same structure without that carrier.", "These further numbers aren't settled. By HSE06's own states, at +1, 0, −1 and −2, (+1/0) lies 0.54 eV above the valence-band top, (0/−1) lies 0.78 eV below the conduction-band bottom and (−1/−2) lies 0.33 eV below the conduction-band bottom."]}, "run_times": {"this_property": ["Our DFT code, r²SCAN single point (21 atoms, 50 k-points): 8 s on 4 vCPUs (AMD EPYC).", "Our DFT code, HSE06 single point with band energies (21 atoms, 3×3×3 k-mesh, bands at 2 k-points): 46 s on 16 vCPUs (AMD EPYC).", "Our DFT code, r²SCAN single point with band energies (21 atoms, 80 k-points, bands at 4 k-points): 15 s on 4 vCPUs (AMD EPYC).", "Our DFT code, r²SCAN DFPT Γ-point phonons, permittivity and Born charges with their ground state (21 atoms, 50 k-points, further k-points of its own for the field's response): 28 s on 16 vCPUs (AMD EPYC).", "pydefect, finite-size charge corrections, 33 runs: 2 to 7 s each on 4 vCPUs, summing to 1.8 min.", "Its runs, timed or not, include those on the perfect crystal, and the semilocal search for the defect's structures."]}}